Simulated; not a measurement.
{"formula": "La2Ni4GaAs3", "space_group": "P-4m2", "property": "relaxed structure and formation energy", "method": {"name": "r²SCAN", "program": "dft", "known_error": "On compounds other than oxides and halides in our tests, it missed measured formation enthalpies by 0.06 eV per atom and volumes by 1.6% on average. Its competing phases and elements may have used any of our builds. Put on one zero, their energies agreed within 0.13 meV per atom in nine of ten, but about one magnetic run in fifty ended in another state."}, "notes": ["A learned potential took the relaxation's first steps, and DFT finished it. No distortion of lower symmetry was looked for, except any that an order of spins or orbitals brings, so the crystal may be unstable against one.", "The hull is built from a list of measured and predicted phases of these elements, in the same method. Most of those were relaxed by a learned potential and then loosely by DFT, which in a few left the potential's cell as it was.", "In our tests the cohesive energies of 22 transition metals missed by 0.4 eV per atom on average, and a compound carries its elements' errors in proportion.", "The states at the Fermi level are averaged over about 0.1 eV.", "A label such as Ni1 counts that element's sites, in the structure's order.", "Our list of phases has no other structure of this formula, so none was compared."], "values": {"formation_energy_eV_per_atom": -0.881, "energy_above_hull_meV_per_atom": 50, "cohesive_energy_eV_per_atom": 4.67, "band_gap_eV": 0.0, "states_at_fermi_level_per_eV_per_atom": 0.49, "unenhanced_sommerfeld_coefficient_mJ_per_K2_per_mol_of_atoms": 1.16, "density_g_per_cm3": 7.92, "volume_Å3_per_atom": 16.92, "magnetic_order": "none", "dimensions_of_bonding": 3, "is_polar": false, "nearest_neighbours_Å": {"Ni–As": 2.41, "Ni–Ga": 2.41, "La–As": 3.16}, "neighbours": {"La": "6 As (4 at 3.16 and 2 at 3.24 Å), 8 Ni (4 at 3.16 and 4 at 3.21 Å) and 2 Ga at 3.24 Å [1 more As at 3.62 Å]", "Ni1 and Ni2": "4 As at 2.43 Å, 4 Ni at 2.95 Å and 4 La at 3.16 Å [NiAs₄ tetrahedron, angles 105 to 118°]", "Ni3": "3 As at 2.41 Å, 2 Ga at 2.41 Å and 4 La at 3.21 Å", "Ga": "4 Ni at 2.41 Å, 4 As at 2.95 Å and 4 La at 3.24 Å", "As1": "4 Ni at 2.41 Å, 4 Ga at 2.95 Å and 4 La at 3.24 Å", "As2": "5 Ni (1 at 2.41 and 4 at 2.43 Å) and 4 La at 3.16 Å"}, "lowest_mixture_of_other_formulas": [{"formula": "LaNi2As2", "space_group": "P4/nmm", "share_of_atoms": 0.5, "formation_energy_eV_per_atom": -0.926, "structure_is_from": "the Materials Project"}, {"formula": "Ni2Ga", "space_group": "Pmma", "share_of_atoms": 0.3, "formation_energy_eV_per_atom": -0.333, "structure_is_by_analogy": true}, {"formula": "LaAs", "space_group": "Fm-3m", "share_of_atoms": 0.2, "formation_energy_eV_per_atom": -1.838, "structure_is_from": "the Materials Project"}], "energy_above_that_mixture_meV_per_atom": 50}, "structure": {"cell": {"a": 4.173, "c": 9.714}, "sites": [["La", "2g", 0, 0.5, 0.245], ["Ni", "1a", 0, 0, 0], ["Ni", "1b", 0.5, 0.5, 0], ["Ni", "2g", 0, 0.5, 0.6242], ["Ga", "1c", 0.5, 0.5, 0.5], ["As", "1d", 0, 0, 0.5], ["As", "2g", 0, 0.5, 0.8719]], "relaxed_in": "r²SCAN", "before_relaxation": {"source": "a calculated one from the Alexandria database", "space_group": "P-4m2", "cell": {"a": 4.187, "c": 9.82}, "sites": [["La", "2g", 0, 0.5, 0.2443], ["Ni", "1a", 0, 0, 0], ["Ni", "1b", 0.5, 0.5, 0], ["Ni", "2g", 0, 0.5, 0.6261], ["Ga", "1c", 0.5, 0.5, 0.5], ["As", "1d", 0, 0, 0.5], ["As", "2g", 0, 0.5, 0.8709]]}}, "notes_on_the_results": {"notes": ["Through its 6 As, La shares faces with 2 La, edges with 2 La, 9 Ni and 2 Ga, and corners with 8 La (La–As–La 126 to 138°), 10 Ni and 4 Ga. Through their 4 As, Ni1 and Ni2 each share edges with 4 La and 4 Ni, and corners with 8 La and 8 Ni (Ni–As–Ni 118 to 121°). Through its 3 As, Ni3 shares edges with 5 La and 2 Ga, and corners with 2 La, 10 Ni (Ni–As–Ni 105 to 121°) and 4 Ga. Through its 4 As, Ga shares edges with 4 La, 4 Ni and 4 Ga, and corners with 8 La, 8 Ni and 4 Ga (Ga–As–Ga 180°).", "The formation energy is relative to double hcp La, ferromagnetic fcc Ni, α-Ga and black As (not its usual form).", "No lower state came from starting with parallel or opposed spins."]}, "run_times": {"relaxation_and_ground_state": ["The learned potential PET-OMat, first guess at the structure, which DFT may not use (10 atoms): 7 s on 4 vCPUs (AMD EPYC).", "r²SCAN single point, 10 runs: from 12 s (10 atoms, 216 k-points, light settings) to 66 s (20 atoms, 98 k-points, spin-polarised, light settings) on 4 vCPUs, summing to 4.8 min.", "r²SCAN single point, 2 runs (20 atoms, spin-polarised, light settings): 23 s (108 k-points) and 47 s (128 k-points) on 16 vCPUs (AMD EPYC).", "r²SCAN relaxation (10 atoms, 256 k-points, 5 steps): 13 s on 16 vCPUs (AMD EPYC).", "r²SCAN single point with band energies (10 atoms, 256 k-points, bands at 144 k-points): 10 s on 16 vCPUs (AMD EPYC).", "Together these used 44 vCPU-minutes."]}}